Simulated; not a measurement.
{"formula": "MgH2", "space_group": "Pnma", "property": "spin–orbit splittings at the band edges", "method": {"name": "r²SCAN with spin–orbit coupling", "program": "dft", "known_error": "In our tests on 11 semiconductors with no atom heavier than tellurium, r²SCAN's split-off energies were typically 5% under the measured ones (in Carrier and Wei, arXiv:cond-mat/0403409), while its gaps are usually too narrow, and its spin splittings have had only one test against measurement (Sakano et al., arXiv:1205.3005)."}, "notes": ["The bands, and so the gap, were made self-consistent with spin–orbit coupling, with no atom moved.", "The crystal has an inversion, which with time reversal keeps every level twofold, so no band's spins are split.", "Coordinates of k are in the reciprocal axes of the conventional cell.", "The remaining notes are on the crystal's structure and ground state.", "The gap in r²SCAN is typically 20 to 30% too narrow, by our tests."], "caution": "The crystal's structure or ground state is in some doubt; see the notes after the results.", "structure": {"cell": {"a": 5.241, "b": 3.117, "c": 5.987}, "sites": [["Mg", "4c", 0.2482, 0.25, 0.1012], ["H", "4c", 0.3615, 0.25, 0.4233], ["H", "4c", 0.4806, 0.25, 0.8358]], "relaxed_in": "r²SCAN", "starting_structure": "a calculated one from the Materials Project"}, "values": {"r²SCAN_gap_without_the_coupling_eV": 2.47, "r²SCAN_gap_with_the_coupling_eV": 2.47, "valence_top_at": "near k = (0.38, 0, 0)", "conduction_bottom_at": "near k = (0.49, 0.42, 0)", "valence_spin_splitting_meV": 0, "valence_spin_splitting_coefficient_α_eV_Å": 0, "conduction_spin_splitting_meV": 0, "conduction_spin_splitting_coefficient_α_eV_Å": 0}, "ground_state": {"method": "r²SCAN", "program": "dft", "energy_above_hull_meV_per_atom": 95, "magnetic_order": "none"}, "notes_on_the_results": {"notes": ["Without the coupling, neither edge is a threefold level that lies clear of the other bands, so no split-off energy is given.", "The remaining notes are on the crystal's structure and ground state.", "The crystal lies 95 meV per atom above another structure of this formula, a measured one (COD 4124639) in space group P4_2/mnm."]}, "run_times": {"this_property": ["r²SCAN+SOC single point with band energies (12 atoms, 90 k-points, with a search for the band edges over many further k-points): 6 s on 16 vCPUs (Intel Xeon)."]}}